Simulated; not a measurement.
{"formula": "LaAg8Ga4", "space_group": "I4/mmm", "property": "Bader charges", "method": {"name": "r²SCAN, with Bader's analysis of the density", "program": "our DFT code", "known_error": "In our tests on over 100 crystals, our DFT code's and VASP's mean charges of an element differed by 0.01 e in the median, and by about 0.3 e at most, in perchlorates, where our DFT code's match a calculation with all the electrons."}, "notes": ["Sites are numbered by element in the order of the structure's list, and are given only where an element's atoms differ by 0.05 e or more.", "A Bader charge is not an oxidation state: in a salt it's usually smaller, and in an alloy it also counts how the atoms share the space.", "Our own script averages the atoms' charges, and gives any maximum of the density on a bond between two like atoms of a non-metal or metalloid to those atoms.", "Electrons between the atoms, as in an electride, count as an atom's unless the density has a maximum there."], "values": {"mean_charges_e": {"La": 1.56, "Ag": -0.23, "Ga": 0.08}, "charges_of_unlike_sites_e": {"Ag1": -0.16, "Ag2": -0.31}, "mean_basin_volumes_Å3": {"La": 22.2, "Ag": 18.9, "Ga": 15.7}}, "structure": {"cell": {"a": 9.424, "c": 5.31}, "sites": [["La", "2a", 0, 0, 0], ["Ag", "8i", 0.3506, 0, 0], ["Ag", "8j", 0.2811, 0.5, 0], ["Ga", "8f", 0.25, 0.25, 0.25]], "relaxed_in": "r²SCAN", "starting_structure": "a calculated one from the Alexandria database"}, "ground_state": {"method": "r²SCAN", "program": "our DFT code", "energy_above_hull_meV_per_atom": 55, "magnetic_order": "none"}, "run_times": {"this_property": ["Our DFT code, r²SCAN single point with Bader charges (13 atoms, 384 k-points): 54 s on 4 vCPUs (Intel Xeon)."]}}